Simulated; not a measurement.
{"formula": "Hf2MoIr", "space_group": "Fm-3m", "property": "orbital make-up of the electronic states", "method": {"name": "r²SCAN, with Löwdin's projections of the states", "program": "our DFT code", "known_error": "In our tests on 61 crystals, our DFT code and VASP agreed within 0.05 eV on a centre and 1 point on a share nine times in ten, but another choice of orbitals often changes a share by 10 to 60% of itself, and typically moves a centre by 0.1 eV, or by 0.3 for an early metal's d and 0.7 for a metal's p."}, "notes": ["Our DFT code projects the states on free atoms' orbitals, made orthogonal by Löwdin's method, and our own script averages over energy, so counts and shares are approximate.", "A shell's centre is the mean energy of the middle 80% of its filled states, over all its element's atoms, and its marks are the means around their 10% and 90% points. Its count includes its share of the bonds, so a formally empty shell has one too.", "Energies are from the Fermi level, and states are counted down to −12 eV, or −17 for Hf 5d and Mo 4d. A shell may have gaps between its marks, so its centre is a mean and needn't be a level. Weight in a distant band can pull a mark far out, and the centre too.", "Densities of states are of both spins, and are converged to about 5%, except beside narrow peaks and in dips. Those at the Fermi level are averaged over about 0.1 eV, so beside a steep edge they take in its tail.", "The rest of the states lies in shells that aren't named, such as most elements' outer s, or in no orbital, as between the atoms. Most metals' empty p shells aren't projected on, so their neighbours' counts and shares take in part of that weight.", "These states are calculated without spin–orbit coupling, which would split Hf 5d and Ir 5d."], "caution": "The crystal's structure or ground state is in some doubt; see the notes after the results.", "structure": {"cell": {"a": 6.537}, "sites": [["Hf", "8c", 0.25, 0.25, 0.25], ["Mo", "4a", 0, 0, 0], ["Ir", "4b", 0.5, 0.5, 0.5]], "relaxed_in": "r²SCAN", "starting_structure": "a calculated one from the Materials Project"}, "values": {"filled_shells": {"Hf 5d": {"electrons_per_atom": 3.0, "centre_eV": -2.24, "lower_mark_eV": -4.4, "upper_mark_eV": -0.5}, "Mo 4d": {"electrons_per_atom": 5.6, "centre_eV": -1.27, "lower_mark_eV": -3.9, "upper_mark_eV": -0.2}, "Ir 5d": {"electrons_per_atom": 7.9, "centre_eV": -3.14, "lower_mark_eV": -4.2, "upper_mark_eV": -1.3}}, "states_at_the_fermi_level_per_eV_per_atom": 0.85, "mean_states_per_eV_per_atom_in_ranges_from_the_fermi_level": {"−1.5 to 0 eV": 1.35, "−0.3 to 0 eV": 1.12, "0 to 0.3 eV": 0.5, "0 to 1.5 eV": 0.3}, "shares_at_the_fermi_level_percent": {"Mo 4d": 48, "Hf 5d": 22, "Ir 5d": 17, "the rest": 13}, "states_at_the_fermi_level_per_eV_per_atom_of_its_element": {"Hf 5d": 0.37, "Mo 4d": 1.62, "Ir 5d": 0.58}}, "ground_state": {"method": "r²SCAN", "program": "our DFT code", "energy_above_hull_meV_per_atom": 12, "magnetic_order": "ferromagnetic", "kind_of_order_is_decided_in_this_method": false}, "notes_on_the_results": {"notes": ["Within 1.5 eV of the Fermi level the density of states, per eV and atom and averaged over about 0.1 eV, is highest (1.95) at −0.85 eV. It stays above half of that from −1.23 to −0.03 eV. Within 1.5 eV of the Fermi level it is lowest (0.11) at +0.85 eV.", "The remaining notes are on the crystal's structure and ground state.", "The magnetic order is undecided, since the lowest states are too close to rank with confidence. DFT often gives a metal weak moments that the real one lacks, so this one's may not be real."]}, "run_times": {"this_property": ["Our DFT code, r²SCAN single point with density of states, 3 runs (4 atoms, 17×17×17 k-mesh for the density of states, spin-polarised): from 48 s (10×10×10 k-mesh) to 72 s (14×14×14 k-mesh) on 4 vCPUs (AMD EPYC), summing to 2.9 min."]}}